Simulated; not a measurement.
{"formula": "HfPtZn2", "space_group": "Cmcm", "property": "relaxed structure and formation energy", "method": {"name": "r²SCAN", "program": "dft", "known_error": "On alloys and other crystals with few anions or none in our tests, it missed measured formation enthalpies by 0.05 eV per atom and volumes by 1.5% on average. Its competing phases and elements may have used one too. Put on one zero, their energies agreed within 0.13 meV per atom in nine of ten, but about one magnetic run in fifty ended in another state."}, "notes": ["A learned potential took the relaxation's first steps, and DFT finished it. No distortion of lower symmetry was looked for, except any that an order of spins or orbitals brings, so the crystal may be unstable against one.", "The values with spin–orbit coupling rest on a further run, with no atom moved. All the others leave it out.", "The hull is built from a list of measured and predicted phases of these elements, in the same method. Most of those were relaxed by a learned potential and then loosely by DFT, which in a few left the potential's cell as it was.", "In our tests the cohesive energies of 22 transition metals missed by 0.4 eV per atom on average, and a compound carries its elements' errors in proportion.", "The states at the Fermi level are averaged over about 0.1 eV.", "The formation energy is relative to hcp Hf, fcc Pt and hcp Zn.", "Our list of phases has no other structure of this formula, so none was compared."], "values": {"formation_energy_eV_per_atom": -0.675, "energy_above_hull_meV_per_atom": 18, "cohesive_energy_eV_per_atom": 4.42, "band_gap_eV": 0.0, "states_at_fermi_level_per_eV_per_atom": 0.28, "unenhanced_sommerfeld_coefficient_mJ_per_K2_per_mol_of_atoms": 0.66, "density_g_per_cm3": 12.94, "volume_Å3_per_atom": 16.19, "magnetic_order": "none", "formation_energy_with_spin_orbit_eV_per_atom": -0.671, "band_gap_with_spin_orbit_eV": 0.0, "states_at_fermi_level_with_spin_orbit_per_eV_per_atom": 0.27, "dimensions_of_bonding": 3, "is_polar": false, "nearest_neighbours_Å": {"Zn–Zn": 2.52, "Pt–Zn": 2.68, "Hf–Pt": 2.69}, "neighbours": {"Hf": "4 Pt (2 at 2.69 and 2 at 2.88 Å), 8 Zn (2 at 2.93, 4 at 2.96 and 2 at 3.26 Å) and 4 Hf at 3.61 Å", "Pt": "6 Zn (2 at 2.68 and 4 at 2.72 Å) and 4 Hf (2 at 2.69 and 2 at 2.88 Å)", "Zn": "4 Zn (2 at 2.52, 1 at 2.61 and 1 at 2.96 Å), 3 Pt (1 at 2.68 and 2 at 2.72 Å) and 4 Hf (1 at 2.93, 2 at 2.96 and 1 at 3.26 Å)"}, "shortest_distances_of_other_pairs_Å": {"Pt–Pt": 3.75}, "lowest_mixture_of_other_formulas": [{"formula": "HfPtZn", "space_group": "Cmcm", "share_of_atoms": 0.689, "formation_energy_eV_per_atom": -0.908, "structure_is_by_analogy": true}, {"formula": "Hf5Zn39", "space_group": "C2/m", "share_of_atoms": 0.179, "formation_energy_eV_per_atom": -0.155, "structure_is_by_analogy": true}, {"formula": "Pt2Zn11", "space_group": "I-43m", "share_of_atoms": 0.132, "formation_energy_eV_per_atom": -0.306, "structure_is_by_analogy": true}], "energy_above_that_mixture_meV_per_atom": 18}, "structure": {"cell": {"a": 5.569, "b": 11.038, "c": 4.213}, "sites": [["Hf", "4c", 0, 0.2084, 0.25], ["Pt", "4c", 0, 0.6404, 0.25], ["Zn", "8g", 0.234, 0.9377, 0.25]], "relaxed_in": "r²SCAN", "before_relaxation": {"source": "a calculated one from the Open Quantum Materials Database", "space_group": "Cmcm", "cell": {"a": 5.558, "b": 11.185, "c": 4.255}, "sites": [["Hf", "4c", 0, 0.2094, 0.25], ["Pt", "4c", 0, 0.6427, 0.25], ["Zn", "8g", 0.2349, 0.9373, 0.25]]}}, "notes_on_the_results": {"notes": ["The relaxed crystal is itself among the listed phases, one from OQMD.", "No lower state came from starting with parallel or opposed spins.", "Its electrons could fill whole bands, but these overlap the next by at least 1.70 eV."]}, "run_times": {"relaxation_and_ground_state": ["The learned potential PET-MAD, first guess at the structure, which DFT may not use (8 atoms): 18 s on 4 vCPUs (AMD EPYC).", "r²SCAN single point, 9 runs (8 atoms): from 12 s (80 k-points, spin-polarised) to 38 s (720 k-points) on 4 vCPUs (AMD EPYC), summing to 2.8 min.", "r²SCAN single point, 4 runs (16 atoms, spin-polarised, light settings): from 17 s (140 k-points) to 27 s (150 k-points) on 16 vCPUs (AMD EPYC), summing to 79 s.", "r²SCAN relaxation, 2 runs (8 atoms): 15 s (336 k-points, 7 steps) and 17 s (720 k-points, 4 steps) on 16 vCPUs (AMD EPYC).", "r²SCAN single point with band energies (8 atoms, 360 k-points, bands at 266 k-points): 14 s on 16 vCPUs (AMD EPYC).", "r²SCAN single point with density of states (8 atoms, 189 k-points, 1,512-point k-mesh for the density of states): 9 s on 16 vCPUs (AMD EPYC).", "r²SCAN+SOC single point with density of states (8 atoms, 189 k-points, 1,512-point k-mesh for the density of states): 35 s on 16 vCPUs (AMD EPYC).", "Together these used 57 vCPU-minutes."]}}